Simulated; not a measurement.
{"fragment": "COH", "formula": "CHO", "covered_by": "O*, 10 in the cell, or 9.8 a nm²", "face": "Ru(0001)", "about": "Part of a network of reactions for the thermal atomic layer deposition of Ru on itself. The slab was cut from the crystal at rev-vdW-DF2's lattice (a = 2.711, c = 4.276 Å), and is 6.4 Å thick, with its lowest 50% of atoms held. In rev-vdW-DF2's tests of this slab with Cl, CO and an adatom, a finer k-mesh than the energies' moved an energy of adsorption by up to 0.01 eV (0.5%), a wider cell (where the site was the same) by 0.01 eV (0.6%), and more held layers by 0.07 eV (3.3%), where the percentages are of those energies' mean size.", "method": "Plane-wave PAW DFT in our DFT code. rev-vdW-DF2 made the structures and vibrations, from starts that learned potentials proposed, and r²SCAN+rVV10, optB88-vdW and RPBE are single points on those structures. optB88-vdW is close kin to rev-vdW-DF2, so their agreement shows little. RPBE has no dispersion, so it binds large fragments too weakly, to the slab and to each other. A star marks what is adsorbed. Energies are electronic, with no zero-point energy unless they say so. PET-MAD ran with D3 dispersion. The slab is Ru64, with its lowest 32 atoms held, in a cell of 1.02 nm² by 22.5 Å, with a dipole correction. Its k-mesh is 2×2 shifted for structures and 3×3 shifted for energies, which are extrapolated from a Gaussian smearing of 0.2 eV. Each energy had a search for lower electronic states. rev-vdW-DF2's also tested for a magnet, and the other methods have spin only where it found one. In a bond or a structure the slab's atoms are marked (s) and the layer's (l), and z is from the slab's highest atom under the layer alone. Atoms count as bonded within 1.22 times the sum of their covalent radii plus 0.1 Å, and hollows of different stacking aren't told apart. Wavenumbers are with the slab held still, so by the reduced mass the stretch of a bond to one of its atoms is too low, by up to about half where that atom is much the lighter. The layer is held still too, so the stretch of a heavy atom's bond to one of its light atoms can be several times too low. The layer's copies are spectators, and whatever the equation names is added to them. Every structure has that same count, which stay whole on the slab but are arranged anew, and its energy is taken against the layer alone, as its own search arranged it, which needn't be the lowest way. What is added can squeeze the spectators into the rest of a small cell, which can cost more than on a wide face at this coverage. Only a metal atom that is added, bare or in a complex, may bond to spectators, and not if one of its ligands is their like. Any other bond to one counts as another species, and so as another step. Whether such a layer would form, or last at a process's temperature, isn't tested here.", "the_layer_alone_in_rev-vdW-DF2": {"copies_by_their_bonds": {"O to 3 Ru": 10}}, "known_errors": ["Against 9 binding energies of H, O and small molecules on Ru, Rh and Ir, derived from measurements, the mean absolute error was 0.33 eV (29% of the mean size) in rev-vdW-DF2, 0.49 (43%) in r²SCAN+rVV10, 0.33 (29%) in optB88-vdW and 0.29 (25%) in RPBE. In rev-vdW-DF2, all of them were too strong. RPBE's error is mostly that of NH₃ and two alkanes, which it binds too weakly or not at all. In rev-vdW-DF2, 7 differences between them of over 0.2 eV (0.61 on average) were 25% off, and 100% had the right sign. So rev-vdW-DF2 missed our pass mark (0.2 eV and 25%, with differences under 50% off and 85% right in sign). Trends between faces are barely tested. No measured case had a halogen, a precursor or a large ligand, or was on Mo or a compound.", "That check is of clean faces. Among spectators only two values were checked, water's binding among O on Ru and CO's barrier to burning among O on Rh (with 0.44 of a layer, against the measured 0.5), and the mean absolute error was 0.18 eV (20% of the mean size) in rev-vdW-DF2, 0.33 (37%) in r²SCAN+rVV10, 0.18 (21%) in optB88-vdW and 0.27 (30%) in RPBE. These are too few for a pass.", "A lower arrangement may exist. A fragment that is no step's reactant has seldom had such a start.", "Of 161 random states and tops on covered faces, a search twice as long from another seed found one lower by over 0.1 eV for 29 (18%), by 1.12 eV at most, and only a higher one for 25. It found one for 1 of the 2 that had none.", "In 14 random cases with no spin in the narrower cells, VASP's r²SCAN+rVV10 gave the saddles' heights over their two ends within 0.008 eV of this program's on average (1.0% of their mean size), and 0.04 eV at worst."], "search": "The learned potential PET-MAD relaxed 56 starts, and then 32 changes to the lowest. Some were set aside, as it bonded to a spectator (6 starts). Another learned potential relaxed the lowest again. DFT relaxed 5 of the proposed structures.", "reaction": "CH4(g) + H2O(g) → COH* + 2.5 H2(g)", "its_energy_eV": {"covered": {"rev-vdW-DF2": 1.29, "r²SCAN+rVV10": 1.39, "optB88-vdW": 1.32, "RPBE": 2.03, "range": "0.74 eV, 49% of their mean size (0.10 eV without RPBE)", "signs": "agree"}, "clean": {"rev-vdW-DF2": 0.85, "r²SCAN+rVV10": 0.95, "optB88-vdW": 0.88, "RPBE": 1.48}}, "rise_from_the_clean_face_eV": {"rev-vdW-DF2": 0.44, "r²SCAN+rVV10": 0.44, "optB88-vdW": 0.44, "RPBE": 0.55, "range": "0.11 eV, 24% of their mean size (0.00 eV without RPBE)", "signs": "agree"}, "in_rev-vdW-DF2": {"bonded": "C to 3 Ru", "bonded_on_the_clean_face": "C to 3 Ru", "bonds_to_the_slab_Å": {"C1–Ru(s)": [2.01, 2.03, 2.03]}, "own_bonds_Å": {"C1–O2": 1.31, "O2–H3": 0.98}, "bader_charge_e": -0.14, "bader_charges_e": {"C1": 0.32, "O2": -1.07, "H3": 0.61}, "work_function_eV": {"the_layer_alone": 6.38, "with_it": 5.96}, "wavenumbers_cm-1": "144 177 236 417 504 572 1128 1315 3514", "to_the_nearest_spectators_Å": ["C1–O(l) 2.72", "C1–O(l) 2.79", "C1–O(l) 2.79"], "structure_Å": "C1 0.00 0.00 1.28; O2 0.00 -0.01 2.59; H3 -0.38 -0.84 2.94; Ru(s) 1.35 -0.72 -0.05; Ru(s) -0.03 1.61 0.04; Ru(s) -1.36 -0.77 0.02; O(l) 2.72 -0.02 1.25; O(l) -2.79 0.01 1.24; O(l) -1.34 -2.45 1.21"}, "run_times": ["a search for a fragment's layers with the learned potential PET-MAD (82 atoms): 707 s on 16 vCPUs (AMD EPYC).", "anneals by molecular dynamics, and relaxations with a learned potential, and not DFT (74 atoms): 107 s on one shared H100.", "relaxations with a learned potential, and not DFT, 2 runs (74 to 77 atoms): 1 to 2 s each on one shared H100.", "rev-vdW-DF2 relaxation of a slab in our DFT code, 9 runs (74 to 77 atoms): 36 to 158 s each on 16 vCPUs (AMD EPYC, Intel Xeon).", "rev-vdW-DF2 single point on a slab in our DFT code, with a search for lower electronic states, 3 runs (74 to 77 atoms): 18 to 532 s each on 16 vCPUs (AMD EPYC, Intel Xeon).", "a search for a fragment's poses with the learned potential PET-MAD (67 atoms): 118 s on 16 vCPUs (AMD EPYC).", "a search for a fragment's poses among spectators with the learned potential PET-MAD (77 atoms): 130 s on 16 vCPUs (Intel Xeon).", "r²SCAN+rVV10 single point on a slab in our DFT code, with a search for lower electronic states, 2 runs (74 to 77 atoms): 125 to 161 s each on 16 vCPUs (AMD EPYC).", "optB88-vdW single point on a slab in our DFT code, with a search for lower electronic states, 2 runs (74 to 77 atoms): 40 to 85 s each on 16 vCPUs (AMD EPYC).", "RPBE single point on a slab in our DFT code, with a search for lower electronic states, 2 runs (74 to 77 atoms): 33 to 107 s each on 16 vCPUs (AMD EPYC, Intel Xeon).", "rev-vdW-DF2 force constants of an adsorbate by finite differences in our DFT code (77 atoms): 413 s on 16 vCPUs (Intel Xeon)."]}